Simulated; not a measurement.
{"formula": "ThRu4P12", "space_group": "Im-3", "property": "Seebeck coefficient against doping and temperature", "of": {"carriers": "electrons"}, "method": {"name": "Boltzmann equation at a constant relaxation time, on r²SCAN's bands with spin–orbit coupling", "program": "The DFT code and BoltzTraP2 26.3.1", "known_error": "In our tests on 18 doped crystals with gaps under 1 eV in r²SCAN, it missed 76 measured coefficients by 24 μV/K in the median, and nine in ten by under 100."}, "notes": ["BoltzTraP2 interpolated the bands from 268 k-points that symmetry leaves distinct, and misses further points near the edges by about 1 meV.", "The undoped values hang on the gap, and the coefficient above all on the assumption that electrons and holes have the same relaxation time.", "Each mass is that of one parabolic band with as many electrons and the same conductivity or Seebeck coefficient. Those are of the electrons alone, and count the undoped crystal's own among them.", "While one sign of carrier conducts, the coefficient depends on how the relaxation time changes with energy, and not on its length. The second set of values has scattering in proportion to the density of states, which in doped crystals missed measurements by more, nearly always falling short, and sometimes had the wrong sign.", "Doping only moves the Fermi level in the static crystal's bands, which is crude at 10²¹ per cm³. Phonon drag and polarons are left out, and whether the crystal can be so doped or so heated isn't calculated."], "caution": "Some of these results are doubtful; see the notes after them.", "values": {"net_doping_per_cm3": [1e+18, 1e+19, 1e+20, 1e+21], "seebeck_coefficient_microvolt_per_K": {"300 K": [-142, -491, -316, -135], "600 K": [70, -3, -321, -184], "900 K": [59, 43, -138, -210]}, "seebeck_coefficient_with_scattering_by_density_of_states_microvolt_per_K": {"300 K": [360, 132, -227, -110], "600 K": [162, 183, 226, -140], "900 K": [119, 125, 168, 11]}, "conductivity_over_relaxation_time_1e18_per_ohm_m_s": {"300 K": [0.063, 0.25, 2.4, 21], "600 K": [1.3, 1.1, 2.1, 18], "900 K": [3.7, 3.6, 3.4, 17]}, "undoped_seebeck_coefficient_microvolt_per_K": {"300 K": 141, "600 K": 77, "900 K": 60}, "undoped_seebeck_coefficient_with_scattering_by_density_of_states_microvolt_per_K": {"300 K": 309, "600 K": 160, "900 K": 118}, "undoped_conductivity_over_relaxation_time_1e18_per_ohm_m_s": {"300 K": 0.078, "600 K": 1.3, "900 K": 3.8}, "undoped_carriers_of_each_sign_per_cm3": {"300 K": 6.1e+17, "600 K": 1.2e+19, "900 K": 3.7e+19}, "fermi_level_above_the_conduction_band_bottom_eV": {"300 K": [-0.14, -0.09, -0.02, 0.05], "600 K": [-0.22, -0.2, -0.11, 0.02], "900 K": [-0.29, -0.28, -0.2, -0.02]}, "conductivity_mass_in_electron_masses": {"300 K": [1.1, 1.1, 1.2, 1.3], "600 K": [1.4, 1.4, 1.5, 1.6], "900 K": [1.6, 1.6, 1.6, 1.7]}, "seebeck_mass_in_electron_masses": {"300 K": [5.3, 5.3, 5.4, 5.3], "600 K": [4.5, 4.5, 4.5, 4.2], "900 K": [3.9, 3.9, 3.9, 3.7]}, "highest_power_factor_over_relaxation_time_1e10_W_per_m_K2_s": {"300 K": 41, "600 K": 61, "900 K": 73}, "doping_at_that_power_factor_per_cm3": {"300 K": 7e+20, "600 K": 1e+21, "900 K": 1e+21}, "seebeck_coefficient_at_that_power_factor_microvolt_per_K": {"300 K": -167, "600 K": -184, "900 K": -210}, "gap_of_these_bands_eV": 0.2}, "structure": {"cell": {"a": 8.074}, "sites": [["Th", "2a", 0, 0, 0], ["Ru", "8c", 0.25, 0.25, 0.25], ["P", "24g", 0, 0.144, 0.3557]], "relaxed_in": "r²SCAN", "starting_structure": "a calculated one from the Materials Project"}, "ground_state": {"method": "r²SCAN", "program": "dft", "energy_above_hull_meV_per_atom": 0, "magnetic_order": "none"}, "notes_on_the_results": {"notes": ["The undoped crystal's own electrons and holes change the coefficient by 10 μV/K or more up to 10¹⁹ per cm³ at 300 K, up to 10²⁰ at 600 K and up to 10²⁰ at 900 K, and the second set's often at heavier doping and lower temperature too. Those values, of which some even have their sign reversed, hang on the gap, and on giving electrons and holes the same relaxation time. r²SCAN usually makes a gap too narrow. HSE06 gives these bands a gap of 0.37 eV.", "The bands have a gap of 0.20 eV, against a gap of 0.22 eV without spin–orbit coupling. r²SCAN puts empty f bands too low and filled ones too high, so these results would be unreliable if the narrow f bands of Th lay near a band edge, which this calculation doesn't tell.", "Within 0.3 eV of their bottom, the conduction bands have minima at N (6 valleys), at P (2 valleys, 0.13 eV higher) and at a point near k = (0.5, 0.36, 0) (12 valleys, 0.20 eV higher). Here k is in the reciprocal axes of the conventional cell. Valleys with a barrier of under 15 meV between them count as one.", "The highest power factor is sought among the dopings of 10¹⁷ to 10²¹ per cm³ that give the coefficient the carriers' own sign, and leave the Fermi level within 0.5 eV of the gap. At 600 and 900 K it is still rising at one of those limits.", "The remaining notes are on the crystal's structure and ground state.", "In r²SCAN, a gap as narrow as this crystal's is often half the real one, or less."]}, "run_times": {"this_property": ["r²SCAN+SOC single point with band energies, 3 runs (17 atoms, 5×5×5 k-mesh): from 17 s (bands at 18 k-points) to 59 s (bands at 180 k-points) on 16 vCPUs (AMD EPYC), summing to 1.9 min.", "BoltzTraP2, band interpolation and Boltzmann transport (17 atoms, 10 bands, 268 irreducible k-points): 5 s on 4 vCPUs (AMD EPYC).", "BoltzTraP2, band interpolation and search for valleys (17 atoms, 10 bands, 268 irreducible k-points): 3 s on 4 vCPUs (AMD EPYC).", "Together these used 31 vCPU-minutes."]}}